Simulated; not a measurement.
{"formula": "KPrO2", "space_group": "R-3m", "property": "band gap under pressure", "method": {"name": "r²SCAN, from cells of slightly less and more volume with the shape and atoms relaxed, at 0 K", "program": "our DFT code", "known_error": "In our tests of r²SCAN on nine mostly stiff crystals without moments, the gap's dE/d ln V was on average 1.0 eV from the measured one and its dE/dP 7 meV per GPa, though a soft crystal's error per GPa can be many times that; none of those tests used our PAW files with 4f in the core."}, "notes": ["With 4f held in the core, the band edges are those of the other electrons, and the real crystal may have a 4f level between them.", "The remaining notes are on the crystal's structure and ground state.", "Pr is calculated as trivalent, with its 4f electrons held in the core, so their moment and levels are left out. Its PAW file is pslibrary's, regenerated with an added f projector that was set by agreement with VASP.", "Pr's filled 4f level can really lie above the anions' bands, and narrow the gap greatly.", "The gap in r²SCAN is usually too narrow, unless a real 4f level lies inside it."], "caution": "Some of these results are doubtful; see the notes after them.", "structure": {"cell": {"a": 3.663, "c": 18.761}, "sites": [["K", "3a", 0, 0, 0], ["Pr", "3b", 0, 0, 0.5], ["O", "6c", 0, 0, 0.2316]], "relaxed_in": "r²SCAN", "starting_structure": "a measured one from the Crystallography Open Database"}, "values": {"gap_slope_with_pressure_meV_per_GPa": -6.0, "gap_slope_with_log_volume_eV": 0.43, "least_direct_gap_slope_with_log_volume_eV": 1.19, "hydrostatic_bulk_modulus_GPa": 71.9}, "ground_state": {"method": "r²SCAN", "program": "our DFT code", "energy_above_hull_meV_per_atom": 0, "band_gap_eV": 4.06, "magnetic_order_without_4f_moments": "none"}, "notes_on_the_results": {"notes": ["With 2% less and more volume (steps of 0.02 in ln V), and the shape and atoms relaxed, the pressure changes by +1.51 and −1.37 GPa, which is a bulk modulus of 71.9 GPa. Each 1% of volume changes a by 0.24% and c by 0.52%.", "The r²SCAN gap changes by −10 meV when squeezed and by +7 meV when stretched, so dE/d ln V is 0.43 eV and dE/dP is −6.0 meV per GPa.", "The least direct gap changes by −26 meV when squeezed and by +22 meV when stretched, so its dE/d ln V is 1.19 eV and its dE/dP is −16.6 meV per GPa.", "A slope of under 1 eV in the volume is within the method's error, so even its sign is unsure.", "The remaining notes are on the crystal's structure and ground state.", "Learned potentials relaxed some other structures of this formula and put them higher, and DFT didn't calculate them, so one may still be lower."]}, "run_times": {"this_property": ["Our DFT code, r²SCAN relaxation in a fixed cell, 5 runs (4 atoms, 500 k-points): from 7 s (2 steps) to 9 s (3 steps) on 4 vCPUs (AMD EPYC), summing to 39 s.", "Our DFT code, r²SCAN single point with band energies, 3 runs (4 atoms, bands at 35 k-points): from 5 s to 6 s (both of those: 196 k-points) on 4 vCPUs (AMD EPYC), summing to 16 s.", "Together these used 3.7 vCPU-minutes."]}}